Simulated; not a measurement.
{"fragment": "Si2H6", "formula": "Si2H6", "covered_by": "F*, 24 in the cell, or 15.7 a nm²", "face": "TaSi₂(10-12)", "about": "Part of a network of reactions for the thermal atomic layer deposition of TaSi2 on itself. The slab was cut from the crystal at rev-vdW-DF2's lattice (a = 4.800, c = 6.586 Å), and is 7.6 Å thick, with its lowest 52% of atoms held and Si outermost. In rev-vdW-DF2 it had the lowest surface energy of 24 endings of 6 low-index faces that aren't polar, each in its smallest cell, at chemical potentials midway between those of the film's equilibria with its two neighbouring solids. In rev-vdW-DF2's tests of this slab with Cl, CO and an adatom, a finer k-mesh than the energies' moved an energy of adsorption by up to 0.009 eV (0.6%), a wider cell (where the site was the same) by 0.01 eV (0.7%), and more held layers by 0.06 eV (3.8%), where the percentages are of those energies' mean size.", "method": "Plane-wave PAW DFT in our DFT code. rev-vdW-DF2 made the structures and vibrations, from starts that learned potentials proposed, and r²SCAN+rVV10, optB88-vdW and RPBE are single points on those structures. optB88-vdW is close kin to rev-vdW-DF2, so their agreement shows little. RPBE has no dispersion, so it binds large fragments too weakly, to the slab and to each other. A star marks what is adsorbed. Energies are electronic, with no zero-point energy unless they say so. PET-MAD ran with D3 dispersion. The slab is Ta27Si60, with its lowest 45 atoms held, in a cell of 1.53 nm² by 27.5 Å, with a dipole correction. Its k-mesh is 2×2 shifted for structures and 3×3 shifted for energies, which are extrapolated from a Gaussian smearing of 0.2 eV. Each energy had a search for lower electronic states. rev-vdW-DF2's also tested for a magnet, and the other methods have spin only where it found one. In a bond or a structure the slab's atoms are marked (s) and the layer's (l), and z is from the slab's highest atom under the layer alone. Atoms count as bonded within 1.22 times the sum of their covalent radii plus 0.1 Å, and hollows of different stacking aren't told apart. Wavenumbers are with the slab held still, so by the reduced mass the stretch of a bond to one of its atoms is too low, by up to about half where that atom is much the lighter. The layer is held still too, so the stretch of a heavy atom's bond to one of its light atoms can be several times too low. The layer's copies are spectators, and whatever the equation names is added to them. Every structure has that same count, which stay whole on the slab but are arranged anew, and its energy is taken against the layer alone, as its own search arranged it, which needn't be the lowest way. What is added can squeeze the spectators into the rest of a small cell, which can cost more than on a wide face at this coverage. Only a metal atom that is added, bare or in a complex, may bond to spectators, and not if one of its ligands is their like. Any other bond to one counts as another species, and so as another step. Whether such a layer would form, or last at a process's temperature, isn't tested here.", "the_layer_alone_in_rev-vdW-DF2": {"copies_by_their_bonds": {"F to 1 Si": 12, "F to 1 Si and 1 Ta": 11, "F to 2 Si": 1}, "it_rebuilds_the_face": "It moves atoms of the slab by up to about 1.8 Å."}, "known_errors": ["Against 9 binding energies of H, O and small molecules on Ru, Rh and Ir, derived from measurements, the mean absolute error was 0.33 eV (29% of the mean size) in rev-vdW-DF2, 0.49 (43%) in r²SCAN+rVV10, 0.33 (29%) in optB88-vdW and 0.29 (25%) in RPBE. In rev-vdW-DF2, all of them were too strong. RPBE's error is mostly that of NH₃ and two alkanes, which it binds too weakly or not at all. In rev-vdW-DF2, 7 differences between them of over 0.2 eV (0.61 on average) were 25% off, and 100% had the right sign. So rev-vdW-DF2 missed our pass mark (0.2 eV and 25%, with differences under 50% off and 85% right in sign). Trends between faces are barely tested. No measured case had a halogen, a precursor or a large ligand, or was on Mo or a compound.", "That check is of clean faces. Among spectators only two values were checked, water's binding among O on Ru and CO's barrier to burning among O on Rh (with 0.44 of a layer, against the measured 0.5), and the mean absolute error was 0.18 eV (20% of the mean size) in rev-vdW-DF2, 0.33 (37%) in r²SCAN+rVV10, 0.18 (21%) in optB88-vdW and 0.27 (30%) in RPBE. These are too few for a pass.", "A lower arrangement may exist. A fragment that is no step's reactant has seldom had such a start.", "Of 161 random states and tops on covered faces, a search twice as long from another seed found one lower by over 0.1 eV for 29 (18%), by 1.12 eV at most, and only a higher one for 25. It found one for 1 of the 2 that had none.", "In 14 random cases with no spin in the narrower cells, VASP's r²SCAN+rVV10 gave the saddles' heights over their two ends within 0.008 eV of this program's on average (1.0% of their mean size), and 0.04 eV at worst."], "search": "The learned potential PET-MAD relaxed 112 starts, and then 240 changes to the lowest. The starts brought the free molecule down onto the layer or into a hole in it, or took its poses from the clean face, so a lower form may lie behind a barrier. Some were set aside, as it broke up (22 starts); one of the slab's atoms left its site (5 starts); a spectator rose out of contact with the slab (3 starts); it bonded to a spectator (2 starts). Another learned potential relaxed the lowest again. DFT relaxed 4 of the proposed structures.", "reaction": "Si2H6(g) → Si2H6*", "its_energy_eV": {"covered": {"rev-vdW-DF2": -0.42, "r²SCAN+rVV10": -0.5, "optB88-vdW": -0.54, "RPBE": 0.3, "range": "0.84 eV, 191% of their mean size (0.12 eV without RPBE)", "signs": "differ, but only by RPBE's"}}, "in_rev-vdW-DF2": {"bonded": "H to 1 Si", "bonded_on_the_clean_face": "Si to 1 Si and 2 Ta; H to 1 Ta; Si to 1 Si and 1 Ta; H to 1 Si", "bonds_to_the_slab_Å": {"H7–Si(s)": [1.9]}, "own_bonds_Å": {"Si1–H2": 1.49, "Si1–H3": 1.49, "Si1–H4": 1.49, "Si1–Si5": 2.35, "Si5–H6": 1.49, "Si5–H7": 1.57, "Si5–H8": 1.49}, "bader_charge_e": 0.12, "bader_charges_e": {"Si1": 2.15, "H2": -0.63, "H3": -0.62, "H4": -0.64, "Si5": 1.73, "H6": -0.62, "H7": -0.64, "H8": -0.62}, "work_function_eV": {"the_layer_alone": 5.96, "with_it": 5.39}, "wavenumbers_cm-1": "45 58 79 104 129 164 365 409 430 468 614 623 790 856 907 915 917 994 1707 2155 2168 2183 2186 2196", "to_the_nearest_spectators_Å": ["Si5–F(l) 3.04", "Si5–F(l) 3.09", "Si5–F(l) 3.20"], "structure_Å": "Si1 0.00 0.00 3.07; H2 1.25 0.79 3.20; H3 0.22 -1.22 2.25; H4 -0.50 -0.39 4.42; Si5 -1.68 1.33 2.09; H6 -3.07 0.86 2.32; H7 -1.51 1.24 0.54; H8 -1.56 2.79 2.39; Si(s) -0.39 2.08 -0.75; F(l) 0.70 2.27 0.44; F(l) -3.71 2.75 0.24; F(l) -2.33 -1.63 1.07"}, "notes": ["Si2H6* is bound differently on the clean face (Si to 1 Si and 2 Ta; H to 1 Ta; Si to 1 Si and 1 Ta; H to 1 Si), so the two faces' values are of unlike states."], "doubts": ["Some of these results are doubtful; see the notes after them."], "notes_on_the_results": {"doubts": ["Si2H6*, with the layer, moves an atom of the slab by about 1.82 Å, so it doesn't simply lie on the face as that was cut.", "On PET-MAD 29 of 112 starts of Si2H6* broke up, so it may split where it reaches the slab, as most of those starts put it in a ready hole in the layer. Its state is only the lowest that stayed whole.", "On PET-MAD 13 of 40 starts of Si2H6* on the clean face broke up, so it may split as it lands. Its state is only the lowest that stayed whole."]}, "run_times": ["a search for a fragment's layers with the learned potential PET-MAD (123 atoms): 4,101 s on 16 vCPUs (AMD EPYC).", "anneals by molecular dynamics, and relaxations with a learned potential, and not DFT (111 atoms): 147 s on one shared H100.", "relaxations with a learned potential, and not DFT, 2 runs (111 to 119 atoms): 1 to 2 s each on one shared H100.", "rev-vdW-DF2 relaxation of a slab in our DFT code, 9 runs (111 to 119 atoms): 88 to 597 s each on 16 vCPUs (AMD EPYC).", "rev-vdW-DF2 single point on a slab in our DFT code, with a search for lower electronic states, 6 runs (111 to 119 atoms): 42 to 805 s each on 16 vCPUs (AMD EPYC, Intel Xeon).", "a search for a fragment's poses with the learned potential PET-MAD (95 atoms): 487 s on 16 vCPUs (AMD EPYC).", "a search for a fragment's poses among spectators with the learned potential PET-MAD (119 atoms): 2,524 s on 16 vCPUs (Intel Xeon).", "r²SCAN+rVV10 single point on a slab in our DFT code, with a search for lower electronic states, 3 runs (111 to 119 atoms): 219 to 655 s each on 16 vCPUs (AMD EPYC, Intel Xeon).", "optB88-vdW single point on a slab in our DFT code, with a search for lower electronic states, 3 runs (111 to 119 atoms): 72 to 371 s each on 16 vCPUs (AMD EPYC, Intel Xeon).", "RPBE single point on a slab in our DFT code, with a search for lower electronic states, 3 runs (111 to 119 atoms): 60 to 133 s each on 16 vCPUs (AMD EPYC, Intel Xeon).", "rev-vdW-DF2 force constants of an adsorbate by finite differences in our DFT code, 2 runs (119 atoms): 512 to 563 s each on 16 vCPUs (AMD EPYC)."]}